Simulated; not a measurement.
{"formula": "CuC8H16S4Br", "space_group": "I4", "property": "band gap", "method": {"name": "HSE06, without phonons or spin–orbit coupling, but for the values that name the coupling", "program": "dft", "known_error": ""}, "notes": ["HSE06's band edges were sought on its k-mesh, at points where the ground state's bands lie at or near their edges, and where its own levels pointed to a narrower gap. So a place that symmetry doesn't fix is usually taken from those bands, and is only rough.", "Coordinates of k are in the reciprocal axes of the conventional cell.", "The remaining notes are on the crystal's structure and ground state.", "r²SCAN binds monovalent Cu in halides too weakly against divalent Cu and the metal, by 0.3 to 0.5 eV for each Cu atom in our tests against measurement. So it makes the real CuCl, CuBr and CuI unstable, and halides with less Cu too stable."], "values": {"band_gap_eV": 3.89, "gap_type": "indirect", "valence_top_at": "zone-boundary point k = (0.5, 0.5, 0)", "conduction_bottom_at": "near k = (0, 0, 0.44)", "least_direct_gap_eV": 3.99, "least_direct_gap_at": "near k = (0, 0, 0.44)", "band_gap_with_spin_orbit_eV": 3.88}, "structure": {"cell": {"a": 8.629, "c": 8.153}, "sites": [["Cu", "2a", 0, 0, 0.0127], ["C", "8c", 0.118, 0.3185, 0.2223], ["C", "8c", 0.1832, 0.7865, 0.285], ["H", "8c", 0.0864, 0.3935, 0.3248], ["H", "8c", 0.1165, 0.8493, 0.3779], ["H", "8c", 0.1112, 0.6855, 0.6369], ["H", "8c", 0.1793, 0.2708, 0.8377], ["S", "8c", 0.057, 0.7363, 0.1151], ["Br", "2a", 0, 0, 0.7102]], "relaxed_in": "r²SCAN+rVV10", "starting_structure": "a measured one from the Crystallography Open Database"}, "ground_state": {"method": "r²SCAN+rVV10", "program": "dft", "energy_above_hull_meV_per_atom": 66, "band_gap_eV": 2.58, "magnetic_order": "none"}, "notes_on_the_results": {"notes": ["The gap with spin–orbit coupling is HSE06's, less the 0.01 eV that the coupling takes from the gap in r²SCAN on this structure."]}, "run_times": {"this_property": ["HSE06 single point with band energies (30 atoms, 3×3×3 k-mesh, bands at 7 k-points): 22 s on 16 vCPUs (AMD EPYC).", "r²SCAN single point (30 atoms, 3×3×3 k-mesh): 9 s on 4 vCPUs (AMD EPYC).", "r²SCAN single point (30 atoms, 5×5×5 k-mesh): 9 s on 16 vCPUs (AMD EPYC).", "r²SCAN single point with band energies, 2 runs (30 atoms, 3×3×3 k-mesh): 8 s (bands at 46 k-points) and 8 s (bands at 26 k-points) on 16 vCPUs (AMD EPYC).", "r²SCAN single point with band energies (30 atoms, 3×3×3 k-mesh, bands at 15 k-points): 18 s on 4 vCPUs (AMD EPYC).", "r²SCAN+SOC single point with band energies (30 atoms, 3×3×3 k-mesh, with a search for the band edges over many further k-points): 30 s on 16 vCPUs (AMD EPYC).", "Together these used 22 vCPU-minutes.", "Of these, the runs added for a study of the band edges with spin–orbit coupling (methods run: r²SCAN, r²SCAN+SOC) used 16 vCPU-minutes.", "A calculation may also rest on runs that weren't added for it."]}}